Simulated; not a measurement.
{"formula": "ZnBeSe2", "space_group": "Cm", "property": "Bader charges", "method": {"name": "r²SCAN, with Bader's analysis of the density", "program": "our DFT code", "known_error": "In our tests on over 100 crystals, our DFT code's and VASP's mean charges of an element differed by 0.01 e in the median, and by about 0.3 e at most, in perchlorates, where our DFT code's match a calculation with all the electrons."}, "notes": ["Sites are numbered by element in the order of the structure's list, and are given only where an element's atoms differ by 0.05 e or more.", "A Bader charge is not an oxidation state: in a salt it's usually smaller, and in an alloy it also counts how the atoms share the space.", "Our own script averages the atoms' charges, and gives any maximum of the density on a bond between two like atoms of a non-metal or metalloid to those atoms.", "The remaining notes are on the crystal's structure and ground state.", "The gap in r²SCAN is typically 20 to 30% too narrow, by our tests."], "structure": {"cell": {"a": 12.651, "b": 3.815, "c": 6.663, "beta": 99.62}, "sites": [["Zn", "2a", 0, 0, 0], ["Zn", "2a", 0.244, 0, 0.7361], ["Be", "2a", 0.4933, 0, 0.4861], ["Be", "2a", 0.7489, 0, 0.2486], ["Se", "2a", 0.1955, 0, 0.0757], ["Se", "2a", 0.4391, 0, 0.7872], ["Se", "2a", 0.6731, 0, 0.5305], ["Se", "2a", 0.9292, 0, 0.3205]], "relaxed_in": "r²SCAN", "starting_structure": "a calculated one from the Alexandria database"}, "values": {"mean_charges_e": {"Zn": 0.82, "Be": 1.64, "Se": -1.23}, "charges_of_unlike_sites_e": {"Se1": -1.22, "Se2": -1.04, "Se3": -1.24, "Se4": -1.42}, "mean_basin_volumes_Å3": {"Zn": 14.2, "Be": 2.4, "Se": 31.3}}, "ground_state": {"method": "r²SCAN", "program": "our DFT code", "energy_above_hull_meV_per_atom": 19, "magnetic_order": "none"}, "run_times": {"this_property": ["Our DFT code, r²SCAN single point with Bader charges (8 atoms, 270 k-points): 30 s on 4 vCPUs (AMD EPYC)."]}}